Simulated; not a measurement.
{"formula": "Ba2Pd6Sb", "space_group": "C2/m", "property": "electric field gradients and quadrupole couplings", "method": {"name": "r²SCAN", "program": "our DFT code", "known_error": "In our tests on 74 crystals, 83 quadrupole couplings of various elements lay typically 10% from the measured ones, and within 25% four times in five, though small ones can be far off."}, "notes": ["The gradients are for atoms at rest. Vzz is the tensor's principal value of largest size. A coupling is the size of eQVzz/h, for the isotope's tabulated quadrupole moment Q (Stone, IAEA, INDC(NDS)-0833, 2021). A site's number counts its element's sites in the structure's order.", "Spin–orbit coupling is left out, which can move the gradients at and beside Sb. In our tests it moved some heavy elements' by next to nothing, and Bi's in Bi₂Se₃ by over half."], "caution": "Some of these results are doubtful; see the notes after them.", "values": {"sites": {"Ba": {"Vzz_1e21_V_per_m2": 3.06, "asymmetry": 0.06, "isotope": "137Ba", "quadrupole_coupling_size_MHz": 17.5, "highest_NQR_line_MHz": 8.74}, "Pd1": {"Vzz_1e21_V_per_m2": 6.38, "asymmetry": 0.86, "isotope": "105Pd", "quadrupole_coupling_size_MHz": 102, "highest_NQR_line_MHz": 27.6}, "Pd2": {"Vzz_1e21_V_per_m2": -7.54, "asymmetry": 0.83, "isotope": "105Pd", "quadrupole_coupling_size_MHz": 120, "highest_NQR_line_MHz": 32.7}, "Sb": {"Vzz_1e21_V_per_m2": -2.23, "asymmetry": 0.72, "Vzz_axis": "towards a neighbouring Pd", "isotope": "121Sb", "quadrupole_coupling_size_MHz": 29.3, "highest_NQR_line_MHz": 8.11}}}, "structure": {"cell": {"a": 10.49, "b": 5.952, "c": 6.393, "beta": 105.52}, "sites": [["Ba", "4i", 0.368, 0, 0.1853], ["Pd", "4i", 0.1167, 0, 0.6713], ["Pd", "8j", 0.1472, 0.2588, 0.3183], ["Sb", "2a", 0, 0, 0]], "relaxed_in": "r²SCAN", "starting_structure": "a calculated one from the Alexandria database"}, "ground_state": {"method": "r²SCAN", "program": "our DFT code", "energy_above_hull_meV_per_atom": 75, "magnetic_order": "none"}, "notes_on_the_results": {"notes": ["By Löwdin's projections, Sb's p orbital along the axis of Vzz holds 1.12 electrons, and the two across it 1.10 each on average. These counts move charge from anions to cations, so they compare only between sites with like neighbours, and to about 0.03 electron. In our tests an imbalance of under 0.2 electron followed the gradient poorly.", "The gradient at Pd1 and Pd2 is what is left of large parts that cancel. In our repeats of gradients over 0.3 × 10²¹ V/m² that passed our other checks, our DFT code's and VASP's sizes differed by over a quarter at 3 of 36 sites of Pd and 12 of 55 of Pt.", "At Ba, Pd1 and Pd2, a coarser mesh of k-points may change the gradient by up to a quarter, or by 0.04 × 10²¹ V/m² where it is small.", "Where the asymmetry is near 1, Vzz's sign and axis say little."]}, "run_times": {"this_property": ["Our DFT code, r²SCAN single point with electric field gradients, 2 runs (9 atoms): 21 s (1,080 k-points) and 62 s (2,156 k-points) on 16 vCPUs (Intel Xeon).", "Our DFT code, r²SCAN single point (9 atoms, 480 k-points): 19 s on 16 vCPUs (Intel Xeon).", "Together these used 27 vCPU-minutes."]}}